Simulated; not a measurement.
{"formula": "ScNi5", "space_group": "P6/mmm", "property": "relaxed structure and formation energy", "method": {"name": "r²SCAN", "program": "dft", "known_error": "On magnetic metals in our tests, it missed measured formation enthalpies by 0.08 eV per atom and volumes by 2% on average."}, "notes": ["A learned potential took the relaxation's first steps, and DFT finished it. No distortion of lower symmetry was looked for, except any that an order of spins or orbitals brings, so the crystal may be unstable against one.", "The hull is built from a list of measured and predicted phases of these elements, in the same method. Most of those were relaxed by a learned potential and then loosely by DFT, which in a few left the potential's cell as it was.", "In our tests the cohesive energies of 22 transition metals missed by 0.4 eV per atom on average, and a compound carries its elements' errors in proportion.", "The states at the Fermi level are averaged over about 0.1 eV.", "A label such as Ni1 counts that element's sites, in the structure's order.", "Our list of phases has no other structure of this formula, so none was compared.", "r²SCAN can give a metal moments that are too large, or that the real one lacks, and can choose the wrong order."], "structure": {"cell": {"a": 4.701, "c": 3.916}, "sites": [["Sc", "1a", 0, 0, 0], ["Ni", "2c", "1/3", "2/3", 0], ["Ni", "3g", 0.5, 0, 0.5]], "relaxed_in": "r²SCAN", "before_relaxation": {"source": "a measured one from the Crystallography Open Database", "space_group": "P6/mmm", "cell": {"a": 4.69, "c": 3.887}, "sites": [["Sc", "1a", 0, 0, 0], ["Ni", "2c", "1/3", "2/3", 0], ["Ni", "3g", 0.5, 0, 0.5]]}}, "values": {"formation_energy_eV_per_atom": -0.26, "energy_above_hull_meV_per_atom": 14, "cohesive_energy_eV_per_atom": 4.81, "band_gap_eV": 0.0, "states_at_fermi_level_per_eV_per_atom": 0.71, "unenhanced_sommerfeld_coefficient_mJ_per_K2_per_mol_of_atoms": 1.68, "density_g_per_cm3": 7.5, "volume_Å3_per_atom": 12.49, "magnetic_order": "ferromagnetic", "kind_of_order_is_decided_in_this_method": true, "net_moment_μB_per_formula_unit": 1.91, "dimensions_of_bonding": 3, "is_polar": false, "nearest_neighbours_Å": {"Ni–Ni": 2.35, "Sc–Ni": 2.71}, "neighbours": {"Sc": "18 Ni (6 at 2.71 and 12 at 3.06 Å)", "Ni1": "9 Ni (6 at 2.38 and 3 at 2.71 Å) and 3 Sc at 2.71 Å", "Ni2": "8 Ni (4 at 2.35 and 4 at 2.38 Å) and 4 Sc at 3.06 Å [icosahedron]"}, "shortest_distances_of_other_pairs_Å": {"Sc–Sc": 3.92}, "lowest_mixture_of_other_formulas": [{"formula": "ScNi4", "space_group": "C2/m", "share_of_atoms": 0.833, "formation_energy_eV_per_atom": -0.329, "structure_is_by_analogy": true}, {"formula": "Ni", "share_of_atoms": 0.167}], "energy_above_that_mixture_meV_per_atom": 14}, "measured": ["Measured at an unlisted temperature: a = 4.690 Å and c = 3.887 Å (Izvestiya Akademii Nauk SSSR, Metally, page 112, 1987; COD 1523295). The relaxed volume is 1.2% larger.", "Measured: volume 12.34 Å³/atom (diffraction)."], "notes_on_the_results": {"notes": ["The formation energy is relative to hcp Sc (ferromagnetic in r²SCAN, unlike the real metal; the moments lower it by about 40 meV per atom) and ferromagnetic fcc Ni.", "The relaxed crystal is itself among the listed phases, one from the Materials Project, and the Materials Project or the COD lists a sample in its space group."]}, "run_times": {"relaxation_and_ground_state": ["r²SCAN single point, 11 runs: from 3 s (6 atoms, 810 k-points, light settings) to 63 s (12 atoms, 405 k-points, spin-polarised, light settings) on 4 vCPUs (AMD EPYC), summing to 4.3 min.", "r²SCAN single point, 5 runs (12 atoms, spin-polarised): from 25 s (702 k-points) to 79 s (405 k-points, light settings) on 16 vCPUs, summing to 4.5 min.", "r²SCAN relaxation (6 atoms, 640 k-points, spin-polarised, 4 steps): 22 s on 16 vCPUs (Intel Xeon).", "r²SCAN single point with band energies (6 atoms, 1,404 k-points, bands at 234 k-points, spin-polarised): 14 s on 16 vCPUs (AMD EPYC).", "Together these used 99 vCPU-minutes."]}}